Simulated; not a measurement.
{"formula": "TlGaTe2", "space_group": "I4/mcm", "property": "relaxed structure and ground state", "method": {"name": "PBE0", "program": "dft", "in_general": "The crystal is relaxed with density functional theory in a plane-wave PAW code, using PBE0, a hybrid functional with a quarter of exact exchange, with spin. DFT starts from a learned potential's guess (PET-MAD or PET-OMat) where that lies near the starting structure, and from the starting structure too where the guess goes far. A few collinear magnetic orders are tried wherever a moment survives, and the relaxation keeps the starting symmetry unless such an order lowers it. All this is at 0 K, for perfectly ordered crystals, without zero-point energy, spin–orbit coupling, a Hubbard U or long-range dispersion forces. Here r²SCAN relaxes each crystal first and searches its magnetic orders. PBE0 then relaxes it again on a coarser k-mesh, and its energy is corrected to the usual mesh by the change that r²SCAN shows between the two. In HSE06, where we tested it, that leaves an error of about 2 meV per atom in an insulator, and up to 20 in a metal. Where both functionals give a crystal no moments and a gap of over 0.15 eV, and r²SCAN shows that the coarser mesh displaces its structure, that is corrected in the same way.", "caveats": ["Spin–orbit coupling, which is left out, may narrow this gap. In our tests on 202 insulators with thallium, pooled over methods from PBE and r²SCAN to hybrids and G₀W₀, it took 0.15 eV off the gap in the median, and up to 1.0."]}, "structure": {"cell": {"a": 8.582, "c": 6.888}, "sites": [["Tl", "4a", 0, 0, 0.25], ["Ga", "4b", 0, 0.5, 0.25], ["Te", "8h", 0.1659, 0.6659, 0]], "relaxed_in": "PBE0", "starting_structure": "a measured one from the Crystallography Open Database", "before_relaxation": {"space_group": "I4/mcm", "cell": {"a": 8.429, "c": 6.865}, "sites": [["Tl", "4a", 0, 0, 0.25], ["Ga", "4b", 0, 0.5, 0.25], ["Te", "8h", 0.17, 0.67, 0]]}}, "values": {"volume_Å3_per_atom": 31.71, "density_g_per_cm3": 6.93, "formation_energy_eV_per_atom": -0.476, "band_gap_eV": 1.61, "least_direct_gap_eV": 1.61, "magnetic_order": "none"}, "measured": ["Measured at an unlisted temperature: a = 8.429 Å and c = 6.865 Å (Müller et al., Zeitschrift für anorganische und allgemeine Chemie 398, 207, 1973; COD 1527851). The relaxed volume is 4.0% larger. In the measured cell, the relaxed fractional coordinates put every atom within 0.05 Å of its measured place."], "notes_on_the_results": {"notes": ["Relaxed TlGaTe₂: space group I4/mcm, 8 atoms in the primitive cell, 31.71 Å³ per atom, 6.93 g/cm³", "Neighbours: Tl has 2 Tl at 3.44 Å and 8 Te at 3.64 Å. Ga has 4 Te at 2.65 Å [GaTe₄ tetrahedron, angles 99 to 115°]. Te has 2 Ga at 2.65 Å (81° apart) and 4 Tl at 3.64 Å. The shortest Ga–Ga distance is 3.44 Å.", "Formation energy: −0.476 eV per atom, from hcp Tl (space group P6_3/mmc), α-Ga (space group Cmce) and trigonal Te (space group P3_121).", "Magnetism: no moments.", "r²SCAN had relaxed the crystal to 31.76 Å³ per atom.", "Band gap (PBE0): 1.61 eV, direct, at the zone-boundary point k = (1, 0, 0). Spin–orbit coupling, which is left out, may narrow this gap. In our tests on 202 insulators with thallium, pooled over methods from PBE and r²SCAN to hybrids and G₀W₀, it took 0.15 eV off the gap in the median, and up to 1.0. On this structure r²SCAN's gap is 0.88 eV, and direct. Here k is in the reciprocal axes of the conventional cell."]}, "run_times": {"this_calculation": ["r²SCAN single point, 3 runs (8 atoms): from 4 s (45 k-points) to 8 s (32 k-points, spin-polarised) on 4 vCPUs, summing to 19 s.", "r²SCAN relaxation, 2 runs (8 atoms): 14 s (96 k-points, 5 steps) and 43 s (192 k-points, 4 steps) on 4 vCPUs.", "PBE0 relaxation (8 atoms, 45 k-points, 4 steps): 85 s on 16 vCPUs (Intel Xeon).", "r²SCAN single point with band energies, 3 runs (8 atoms, 96 k-points): from 5 s (bands at 13 k-points) to 9 s (bands at 59 k-points) on 4 vCPUs (AMD EPYC), summing to 21 s.", "PBE0 single point (8 atoms, 4×4×4 k-mesh): 11 s on 16 vCPUs (AMD EPYC).", "PBE0 single point with band energies (8 atoms, 4×4×4 k-mesh, bands at 6 k-points): 23 s on 16 vCPUs (AMD EPYC).", "Together these used 38 vCPU-minutes."]}}